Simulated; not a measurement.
{"formula": "AcMnTeO6", "space_group": "Cc", "property": "magnetic ordering temperature, exchange couplings and magnons", "method": {"name": "r²SCAN+U (U = 1.7 eV on Mn) fit to collinear orders' energies, with a classical Monte Carlo", "program": "The DFT code and UppASD 6.0.2", "known_error": "On oxides and fluorides with a U it was mostly too low, and came within a quarter of the measured ordering temperature for 7 of 9 in our first test but only 1 of 11 in a second, where it gave 0.1 to 2 times the measured one, and it was far too high for a ferromagnetic iodide."}, "notes": ["These values belong to the calculated collinear order, which may well not be the real one, and another order would have others.", "The couplings are from the energies of collinear orders, with the relaxed crystal held. 15 runs were made, in cells of up to 36 atoms. The k-meshes have 24 to 48 points.", "The Curie–Weiss temperature is much rougher than an ordering temperature, and can have the wrong sign where couplings compete.", "A coupling's neighbours are the number of such pairs that an atom of its first site has, on average.", "With the same couplings, quantum spins S would have mean-field and Curie–Weiss temperatures (S + 1)/S times as large as these classical ones.", "With a U the couplings and magnons may still be too strong. Classical spins order too low, which can hide that in the temperature.", "The values leave out spin–orbit coupling.", "The remaining notes are on the crystal's structure and ground state.", "In our tests on oxides, the gap in r²SCAN with a U missed measured ones by 0.5 eV on average, and was about as often too wide as too narrow.", "r²SCAN+U can choose the wrong magnetic order, or give one to a crystal that really has none."], "caution": "The crystal's structure or ground state is in some doubt; see the notes after the results.", "values": {"curie_temperature_K": 7.6, "mean_field_temperature_K": 10, "curie_weiss_temperature_K": 10, "model_keeps_the_order": true, "magnon_bandwidth_meV": 2.1, "spin_wave_stiffness_meV_Å2": 6.0, "exchange_stiffness_pJ_per_m": 0.08, "mean_spins_with_what_they_induce_μB": {"Mn": 4.0}, "chief_couplings": [{"pair": "Mn–Mn", "distance_Å": 5.17, "neighbours": 2, "J_meV": 0.22}, {"pair": "Mn–Mn", "distance_Å": 5.28, "neighbours": 2, "J_meV": 0.47}, {"pair": "Mn–Mn", "distance_Å": 5.28, "neighbours": 2, "J_meV": 0.4}, {"pair": "Mn–Mn", "distance_Å": 6.12, "neighbours": 2, "J_meV": 0.04}, {"pair": "Mn–Mn", "distance_Å": 6.17, "neighbours": 2, "J_meV": 0.03}, {"pair": "Mn–Mn", "distance_Å": 6.21, "neighbours": 2, "J_meV": 0.01}, {"pair": "Mn–Mn", "distance_Å": 7.98, "neighbours": 2, "J_meV": 0.16}]}, "structure": {"cell": {"a": 5.166, "b": 9.216, "c": 10.743, "beta": 91.03}, "sites": [["Mn", "4a", 0, 0.1645, 0], ["Ac", "4a", 0.0026, 0.4982, 0.7503], ["Te", "4a", 0.4969, 0.3325, 0.9994], ["O", "4a", 0.1126, 0.0232, 0.3869], ["O", "4a", 0.1756, 0.316, 0.4051], ["O", "4a", 0.183, 0.3046, 0.8993], ["O", "4a", 0.2864, 0.1798, 0.6096], ["O", "4a", 0.3098, 0.1918, 0.1009], ["O", "4a", 0.3677, 0.4959, 0.0938]], "relaxed_in": "r²SCAN+U (U = 1.7 eV on Mn)", "starting_structure": "a guess, made by putting other elements into another crystal's structure, and relaxing or resizing it with learned potentials"}, "ground_state": {"method": "r²SCAN+U", "program": "dft", "energy_above_hull_meV_per_atom": 0, "magnetic_order": "ferromagnetic", "kind_of_order_is_decided_in_this_method": false}, "notes_on_the_results": {"notes": ["They are fitted to E = −Σ J e·e over pairs of unit vectors, so a positive J favours parallel spins. There are 7 couplings, out to 8.0 Å, which take in those of longer bonds. The fit misses the energies by 0.00 meV per spin, where those energies span 2.1 meV per spin.", "All of one atom's couplings add up to: Mn +2.67 meV.", "In the model this order is stable against every small turn, so no spiral, canting or other order lies lower.", "The magnons are from linear spin-wave theory without anisotropy. Their stiffness is the geometric mean of three principal values that run from 2.5 to 9.7 meV Å².", "The remaining notes are on the crystal's structure and ground state.", "The magnetic order is undecided, since the lowest states are too close to rank with confidence."]}, "run_times": {"this_property": ["r²SCAN+U single point, 14 runs (spin-polarised): from 63 s (18 atoms, 48 k-points) to 3.7 min (36 atoms, 24 k-points) on 16 vCPUs, summing to 27 min.", "r²SCAN+U single point (18 atoms, 48 k-points, spin-polarised): 2.0 min on 4 vCPUs (Intel Xeon).", "UppASD, classical Heisenberg Monte Carlo temperature scan with the model's ground state and spin waves (2 spins and 14 couplings per cell, supercells of some thousands of spins): 24 s on 16 vCPUs (AMD EPYC).", "Together these used 7.5 vCPU-hours."]}}